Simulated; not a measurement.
{"formula": "MoCrFe", "space_group": "Imma", "property": "relaxed structure and formation energy", "method": {"name": "r²SCAN", "program": "dft", "known_error": "On magnetic metals in our tests, it missed measured formation enthalpies by 0.08 eV per atom and volumes by 2% on average. Its competing phases and elements may have used any of our builds. Put on one zero, their energies agreed within 0.13 meV per atom in nine of ten, but about one magnetic run in fifty ended in another state."}, "notes": ["A learned potential took the relaxation's first steps, and DFT finished it. No distortion of lower symmetry was looked for, except any that an order of spins or orbitals brings, so the crystal may be unstable against one.", "The hull is built from a list of measured and predicted phases of these elements, in the same method. Most of those were relaxed by a learned potential and then loosely by DFT, which in a few left the potential's cell as it was.", "In our tests the cohesive energies of 22 transition metals missed by 0.4 eV per atom on average, and a compound carries its elements' errors in proportion.", "The states at the Fermi level are averaged over about 0.1 eV.", "The formation energy is relative to bcc Mo, antiferromagnetic bcc Cr and ferromagnetic bcc Fe.", "Our list of phases has no other structure of this formula, so none was compared.", "r²SCAN puts the magnetic metals Cr, Fe and Co too low in energy beside many of their compounds, so one that has been made can seem unstable, most of all where that element is among its competing phases. In our tests, the formation energies of CoSb, Co₂P, Zr₂Co, HfCo₂, FeGe, FeSi and Cr₃Si lay about 0.1 to 0.2 eV per atom above measured ones, but those of Pt's alloys with Cr or Fe (CrPt₃, FePt, FePt₃ and Fe₃Pt) lay about as far below.", "r²SCAN can give a metal moments that are too large, or that the real one lacks, and can choose the wrong order."], "caution": "Some of these results are doubtful; see the notes after them.", "structure": {"cell": {"a": 4.682, "b": 4.721, "c": 6.901}, "sites": [["Mo", "4e", 0, 0.25, 0.6253], ["Cr", "4c", 0.25, 0.25, 0.25], ["Fe", "4a", 0, 0, 0]], "relaxed_in": "r²SCAN", "before_relaxation": {"source": "a calculated one from the Alexandria database", "space_group": "Imma", "cell": {"a": 4.67, "b": 4.863, "c": 6.637}, "sites": [["Mo", "4e", 0, 0.25, 0.6225], ["Cr", "4c", 0.25, 0.25, 0.25], ["Fe", "4a", 0, 0, 0]]}}, "values": {"formation_energy_eV_per_atom": 0.243, "energy_above_hull_meV_per_atom": 243, "cohesive_energy_eV_per_atom": 4.35, "band_gap_eV": 0.0, "states_at_fermi_level_per_eV_per_atom": 1.03, "unenhanced_sommerfeld_coefficient_mJ_per_K2_per_mol_of_atoms": 2.42, "density_g_per_cm3": 8.87, "volume_Å3_per_atom": 12.71, "magnetic_order": "antiferromagnetic", "kind_of_order_is_decided_in_this_method": true, "net_moment_μB_per_formula_unit": 0.0, "dimensions_of_bonding": 3, "is_polar": false, "nearest_neighbours_Å": {"Cr–Cr": 2.34, "Fe–Fe": 2.36, "Mo–Fe": 2.76}, "neighbours": {"Mo": "6 Fe (4 at 2.76 and 2 at 2.84 Å), 6 Cr (4 at 2.77 and 2 at 2.84 Å) and 4 Mo (2 at 2.91 and 2 at 2.93 Å)", "Cr": "2 Cr at 2.34 Å, 4 Fe at 2.40 Å and 6 Mo (4 at 2.77 and 2 at 2.84 Å) [icosahedron]", "Fe": "2 Fe at 2.36 Å, 4 Cr at 2.40 Å and 6 Mo (4 at 2.76 and 2 at 2.84 Å) [icosahedron]"}, "lowest_mixture_of_other_formulas": [{"formula": "Cr", "share_of_atoms": 0.333}, {"formula": "Fe", "share_of_atoms": 0.333}, {"formula": "Mo", "share_of_atoms": 0.333}], "energy_above_that_mixture_meV_per_atom": 243}, "notes_on_the_results": {"notes": ["In its magnetic order, a distortion strains the crystal by up to 0.5%, which is averaged out in the structure that is given."]}, "run_times": {"relaxation_and_ground_state": ["The learned potential PET-OMat, first guess at the structure, which DFT may not use (6 atoms): 7 s on 4 vCPUs (Intel Xeon).", "r²SCAN single point (6 atoms, 5×5×5 k-mesh, spin-polarised): 14 s on 4 vCPUs (AMD EPYC).", "r²SCAN relaxation, 8 runs (spin-polarised): from 14 s (6 atoms, 8×8×8 k-mesh, 8 steps) to 1.8 min (12 atoms, 240 k-points, 14 steps) on 16 vCPUs, summing to 4.0 min.", "r²SCAN single point, 8 runs (6 atoms): from 10 s (576 k-points, light settings) to 36 s (1,152 k-points, spin-polarised) on 4 vCPUs (Intel Xeon), summing to 3.0 min.", "r²SCAN single point, 15 runs (spin-polarised): from 7 s (12 atoms, 288 k-points, light settings) to 70 s (6 atoms, 1,152 k-points) on 16 vCPUs, summing to 6.2 min.", "r²SCAN single point with band energies (12 atoms, 576 k-points, bands at 392 k-points, spin-polarised): 34 s on 16 vCPUs (AMD EPYC).", "Together these used 3.1 vCPU-hours."]}}